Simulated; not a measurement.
{"formula": "Sc7C5", "space_group": "C2/m", "property": "electric field gradients and quadrupole couplings", "method": {"name": "r²SCAN", "program": "dft", "known_error": "In our tests on 74 crystals, 83 quadrupole couplings of various elements lay typically 10% from the measured ones, and within 25% four times in five, though small ones can be far off."}, "notes": ["The gradients are for atoms at rest. Vzz is the tensor's principal value of largest size. A coupling is the size of eQVzz/h, for the isotope's tabulated quadrupole moment Q (Stone, IAEA, INDC(NDS)-0833, 2021). A site's number counts its element's sites in the structure's order.", "At C1, C2 and C3, a coarser mesh of k-points may change the gradient by up to a quarter, or by 0.04 × 10²¹ V/m² where it is small."], "caution": "Some of these results are doubtful; see the notes after them.", "values": {"sites": {"Sc1": {"Vzz_1e21_V_per_m2": 12.0, "asymmetry": 0.02, "Vzz_axis": "at 89° to its shortest bond (to C)", "isotope": "45Sc", "quadrupole_coupling_size_MHz": 63.9, "highest_NQR_line_MHz": 13.7}, "Sc2": {"Vzz_1e21_V_per_m2": 7.95, "asymmetry": 0.08, "Vzz_axis": "towards a neighbouring C", "isotope": "45Sc", "quadrupole_coupling_size_MHz": 42.3, "highest_NQR_line_MHz": 9.06}, "Sc3": {"Vzz_1e21_V_per_m2": 3.88, "asymmetry": 0.03, "Vzz_axis": "towards a neighbouring C", "isotope": "45Sc", "quadrupole_coupling_size_MHz": 20.7, "highest_NQR_line_MHz": 4.43}, "Sc4": {"Vzz_1e21_V_per_m2": -1.91, "asymmetry": 0.74, "Vzz_axis": "towards a neighbouring C", "isotope": "45Sc", "quadrupole_coupling_size_MHz": 10.2, "highest_NQR_line_MHz": 2.05}, "C1": {"Vzz_1e21_V_per_m2": 0.73, "asymmetry": 0.33}, "C2": {"Vzz_1e21_V_per_m2": 1.58, "asymmetry": 0.92}, "C3": {"Vzz_1e21_V_per_m2": 0.65, "asymmetry": 0.03}}}, "structure": {"cell": {"a": 10.917, "b": 3.316, "c": 9.795, "beta": 106.17}, "sites": [["Sc", "2a", 0, 0, 0], ["Sc", "4i", 0.1511, 0, 0.5542], ["Sc", "4i", 0.2347, 0, 0.8642], ["Sc", "4i", 0.4541, 0, 0.714], ["C", "2d", 0, 0.5, 0.5], ["C", "4i", 0.1913, 0, 0.309], ["C", "4i", 0.3849, 0, 0.0746]], "relaxed_in": "r²SCAN", "starting_structure": "a calculated one from the Alexandria database"}, "ground_state": {"method": "r²SCAN", "program": "dft", "energy_above_hull_meV_per_atom": 83, "magnetic_order": "none"}, "notes_on_the_results": {"notes": ["Where the asymmetry is near 1, Vzz's sign and axis say little."]}, "run_times": {"this_property": ["r²SCAN single point with electric field gradients, 2 runs (12 atoms): 9 s (576 k-points) and 15 s (1,152 k-points) on 16 vCPUs (AMD EPYC)."]}}